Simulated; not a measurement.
{"formula": "MgSn2O3", "space_group": "Pnma", "property": "point defect", "of": {"defect": "F on O's site", "site": ["O", "4c", 0.0409, 0.25, 0.2675]}, "method": {"name": "HSE06 supercell at one k-point, with the atoms held where r²SCAN left them after a search in PBEsol, and corrected for its size", "program": "VASP 6.6.1, with our DFT code for the band gap and the permittivities, and pydefect 0.10.1 for the correction"}, "notes": ["VASP then ran HSE06 on four of the defect's structures and on the perfect cell, with the atoms held. Those are the states that were stable in r²SCAN or might become so, and the hybrid hasn't tested any other charge. The valence-band top is the perfect cell's highest level, moved by r²SCAN's step from its k-point to the true top, and the gap of 1.6 eV is HSE06's by our DFT code. These values leave out spin–orbit coupling, which hardly changes the ground state's gap.", "Only the nearest neighbours are listed, so longer bonds may be left out.", "The remaining notes are on the crystal's structure and ground state.", "The gap in r²SCAN is typically 20 to 30% too narrow, by our tests."], "caution": "Some of these results are doubtful; see the notes after them.", "structure": {"cell": {"a": 6.298, "b": 3.62, "c": 16.485}, "sites": [["Mg", "4c", 0.2205, 0.25, 0.1681], ["Sn", "4c", 0.2677, 0.25, 0.5037], ["Sn", "4c", 0.3571, 0.25, 0.8326], ["O", "4c", 0.0409, 0.25, 0.2675], ["O", "4c", 0.088, 0.25, 0.0513], ["O", "4c", 0.1771, 0.25, 0.6346]], "relaxed_in": "r²SCAN", "starting_structure": "a calculated one from the Open Quantum Materials Database"}, "values": {"host_band_gap_eV": 1.62, "stable_charges": [1, 0], "further_charges_may_be_stable": true, "transition_levels": [{"charges": "+1/0", "above_valence_band_eV": null, "below_conduction_band_eV": null}]}, "ground_state": {"method": "r²SCAN", "program": "our DFT code", "energy_above_hull_meV_per_atom": 101, "magnetic_order": "none"}, "notes_on_the_results": {"notes": ["Charges from +1 to −3 were calculated, in a supercell of 96 atoms whose images lie 9.6 Å apart. There, at one mean-value k-point, away from Γ, VASP relaxed 22 defect structures with PBEsol, and then, with r²SCAN, the best at each charge that the defect held. A relaxation stops, often at its first step in the second functional, once it is predicted to gain under 4 meV more in the first or 8 meV in the second, and that gain is counted. One that runs out of steps may have up to 50 meV left. The size correction (after Kumagai and Oba) uses a static permittivity of 12 to 20 by axis. Of three sites it is on the one that is lowest at a charge of +1, by 0.18 and 0.28 eV in PBEsol. Its other charges were started only there, and on another site its levels may differ.", "As the Fermi level rises through the gap, the defect's charge goes from +1 to 0. (+1/0) isn't settled: at a charge of 0, the study in r²SCAN, with self-interaction taken out, traps its electron, and the hybrid binds it less than that study does, and by under 0.6 eV if at all, on a structure from that study. It isn't known whether the defect can turn negative.", "Counting from the valence-band top, the study from r²SCAN's energies, in the same gap, has (+1/0) at 1.22 eV. That study's energy at a charge of 0 isn't plain r²SCAN's, whose self-interaction tends to spread a carrier. The trapped electron's energy is taken from its orbital, as calculated in the same structure without that carrier. Not all of that study's levels are settled.", "At a charge of +1, it has 2 Mg at 1.95 to 2.45 Å, where O had 2 Mg at 1.99 to 2.28 Å and 2 Sn at 2.20 Å (of which 2 Sn are now 2.52 Å away).", "With self-interaction taken out, the study in r²SCAN traps an electron 0.40 eV from the conduction-band bottom, at a charge of 0. Methods can differ by half an eV or more on such a carrier, even on one structure.", "At a charge of −1 the extra electrons spread widely from each of the search's usual starting structures that settled in PBEsol, whose conduction band lies too low. So four distorted starting structures were relaxed again at a k-point where that band lies 0.27 eV higher. None gave a settled structure with those electrons localised in the gap. A DX centre isn't ruled out.", "These further numbers aren't settled. A state at a charge of 0 isn't counted, since a carrier is bound less than in r²SCAN with its self-interaction taken out. If it is counted, then by HSE06's own states, at +1, 0 and −3, (+1/0) lies 0.22 eV below the conduction-band bottom.", "No starting structure put a second electron into the first one's distortion, so a state with two may lie lower than any here, which would deepen its level or add one."], "on_the_method": {"known_error": "Twenty donors' levels were 0.13 eV from measured ones on average, but the eight deeper than 0.1 eV were 0.3 off and the worst 1.2."}}, "run_times": {"this_property": ["Our DFT code, r²SCAN single point (24 atoms, 30 k-points): 14 s on 4 vCPUs (AMD EPYC).", "Our DFT code, HSE06 single point with band energies (24 atoms, 64 k-points, bands at 1 k-point): 2.7 min on 32 vCPUs (AMD EPYC).", "Our DFT code, r²SCAN single point with band energies (24 atoms, 64 k-points, bands at 4 k-points): 30 s on 4 vCPUs (AMD EPYC).", "Our DFT code, r²SCAN DFPT Γ-point phonons, permittivity and Born charges with their ground state (24 atoms, 48 k-points, 231-point k-mesh for the density and further k-points of its own for the field's response): 4.8 min on 16 vCPUs (AMD EPYC).", "pydefect, finite-size charge corrections, 30 runs: 2 to 6 s each on 4 vCPUs, summing to 86 s.", "Its runs, timed or not, include those on the perfect crystal, and the semilocal search for the defect's structures."]}}